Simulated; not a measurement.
{"formula": "Nb2SiTe4", "space_group": "P2_1/c", "property": "point defect", "of": {"defect": "Br on Te's site", "site": ["Te", "4e", 0.1156, 0.733, 0.8808]}, "method": {"name": "HSE06 supercell at one k-point, with the atoms held where r²SCAN+rVV10 left them after a search in PBEsol, and corrected for its size", "program": "VASP 6.6.1, with our DFT code for the band gap and the permittivities, our DFT code for the step to the valence-band top, and pydefect 0.10.1 for the correction", "known_error": "Twenty donors' levels were 0.13 eV from measured ones on average, but the eight deeper than 0.1 eV were 0.3 off and the worst 1.2. Any check of this hybrid's levels against measurement, here or in the notes, used r²SCAN's step from the supercell's highest filled level to the valence-band top. None was repeated with the hybrid's own step, which is used here. That step is calculated in our DFT code, and is taken to be the same in VASP."}, "notes": ["Only the nearest neighbours are listed, so longer bonds may be left out."], "caution": "Some of these results are doubtful; see the notes after them.", "structure": {"cell": {"a": 6.36, "b": 7.924, "c": 15.003, "beta": 106.88}, "sites": [["Nb", "4e", 0.1466, 0.0367, 0.2497], ["Nb", "4e", 0.3536, 0.7124, 0.2501], ["Si", "4e", 0.2499, 0.1255, 0.7503], ["Te", "4e", 0.0631, 0.2347, 0.881], ["Te", "4e", 0.1156, 0.733, 0.8808], ["Te", "4e", 0.3845, 0.5176, 0.6188], ["Te", "4e", 0.4362, 0.017, 0.6193]], "relaxed_in": "r²SCAN+rVV10", "starting_structure": "a calculated one from the Materials Project"}, "values": {"host_band_gap_eV": 0.38, "stable_charges": [1, 0], "further_charges_may_be_stable": true, "transition_levels": [{"charges": "+1/0", "above_valence_band_eV": null, "below_conduction_band_eV": null}]}, "ground_state": {"method": "r²SCAN+rVV10", "program": "our DFT code", "energy_above_hull_meV_per_atom": 0, "magnetic_order": "none"}, "notes_on_the_results": {"notes": ["Charges from +1 to −1 were calculated, in a supercell of 56 atoms whose images lie 10.2 Å apart. There, at one mean-value k-point, away from Γ, VASP relaxed twelve defect structures with PBEsol, and then, with r²SCAN+rVV10, the best at each charge that the defect held. A relaxation stops, often at its first step in the second functional, once it is predicted to gain under 4 meV more in the first or 8 meV in the second, and that gain is counted. One that runs out of steps may have up to 50 meV left. The size correction (after Kumagai and Oba) uses a static permittivity of 9 to 23 by axis, from our DFT code's perturbation theory with r²SCAN. That functional gives this crystal a direct gap of only 0.41 eV, so the permittivity is a rough one, from a coarse k-mesh that avoids the points of high symmetry. Of three sites it is on the one that is lowest at a charge of +1, by 0.00 and 0.01 eV in PBEsol. Its other charges were started only there, and on another site its levels may differ. Of the four sites that Te has, only three were calculated.", "VASP then ran HSE06 on three of the defect's structures and on the perfect cell, with the atoms held. Those are the states that were stable in r²SCAN or might become so, and the hybrid hasn't tested any other charge. The valence-band top is the perfect cell's highest level, moved by HSE06's own step from its k-point to the true top, and the gap of 0.4 eV is HSE06's by our DFT code. These values leave out spin–orbit coupling, which hardly changes the ground state's gap. The step from the perfect cell's highest filled level to the valence-band top is 0.38 eV, by two HSE06 runs in our DFT code on r²SCAN+rVV10's structures: the perfect supercell at its one k-point, and the crystal's own cell on a k-mesh. Having only one k-point shifts that level, usually downwards through the exact exchange, and counting the step from it cancels that error.", "A carrier is widely spread in the hybrid. In so small a cell its exchange with itself and the size correction then make its level too deep, so that isn't settled.", "As the Fermi level rises through the gap, the defect's charge goes from +1 to 0. (+1/0) isn't settled, and came out 0.16 eV above the valence-band top and 0.22 eV below the conduction-band bottom. No negative state was found to be stable in the gap (though the crossing (0/−1) lies only 0.11 eV inside the conduction band).", "Counting from the valence-band top, the study from r²SCAN+rVV10's energies, in the same gap, has (+1/0) at 0.24 eV.", "At a charge of +1, it has 3 Nb at 2.72 to 2.87 Å, 1 Si at 2.83 Å and 1 Te at 3.27 Å, where Te had 1 Si at 2.71 Å, 3 Nb at 2.84 to 2.95 Å and 1 Te at 3.33 Å. At a charge of 0, with one unpaired electron and 60% of the atoms' spin on five Nb, it has 3 Nb at 2.72 to 2.88 Å, 1 Si at 2.85 Å and 1 Te at 3.27 Å, where Te had 1 Si at 2.71 Å, 3 Nb at 2.84 to 2.95 Å and 1 Te at 3.33 Å.", "At a charge of 0 a carrier has a wide orbital, which in so small a cell gains up to 0.09 eV too much by exchange with itself, so it may be bound that much less.", "At a charge of −1 the extra electrons spread widely from each of the search's usual starting structures that settled in PBEsol, whose conduction band lies too low. So four distorted starting structures were relaxed again at a k-point where that band lies 0.37 eV higher. None gave a settled structure with those electrons localised in the gap. A DX centre isn't ruled out.", "The remaining notes are on the crystal's structure and ground state.", "The ground state's band edges weren't searched for again with spin–orbit coupling, so its gap with that may be too wide.", "In r²SCAN+rVV10, a gap as narrow as this crystal's is often half the real one, or less."]}, "run_times": {"this_property": ["Our DFT code, r²SCAN single point (28 atoms, 18 k-points): 20 s on 4 vCPUs (AMD EPYC).", "Our DFT code, r²SCAN single point (28 atoms, 60 k-points): 23 s on 16 vCPUs (AMD EPYC).", "Our DFT code, r²SCAN single point with band energies, 2 runs (28 atoms, 36 k-points): 29 s (bands at 26 k-points) and 50 s (bands at 92 k-points) on 16 vCPUs (AMD EPYC).", "Our DFT code, HSE06 single point with band energies, 3 runs (28 atoms, 16 k-points): from 5.5 min (bands at 3 k-points) to 8.8 min (bands at 9 k-points) on 32 vCPUs (AMD EPYC), summing to 23 min.", "Our DFT code, HSE06 single point (28 atoms, 16 k-points): 3.8 min on 32 vCPUs (AMD EPYC).", "Our DFT code, r²SCAN single point with band energies (28 atoms, 30 k-points, bands at 4 k-points): 14 s on 16 vCPUs (AMD EPYC).", "Our DFT code, r²SCAN DFPT permittivity and Born charges with their ground state (28 atoms, 18 k-points): 17 min on 16 vCPUs (AMD EPYC).", "Our DFT code, r²SCAN DFPT Γ-point phonons with their ground state (28 atoms, 18 k-points): 2.8 h on 16 vCPUs (AMD EPYC).", "pydefect, finite-size charge corrections, 14 runs: 2 to 4 s each on 4 vCPUs, summing to 42 s.", "Our DFT code, HSE06 single point of the perfect supercell for the step to the valence-band top (56 atoms, 1 k-point): 58 s on 16 vCPUs (Intel Xeon).", "Our DFT code, HSE06 single point with band edges for the step to the valence-band top (28 atoms, 32 k-points): 1.8 min on 16 vCPUs (Intel Xeon).", "Its runs, timed or not, include those on the perfect crystal, and the semilocal search for the defect's structures."]}}